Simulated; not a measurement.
{"formula": "Sr3In2Al2", "space_group": "C2/m", "property": "optical response and colour of a metal", "method": {"name": "r²SCAN", "program": "dft", "known_error": "In our tests on 21 metals, its reflectance near 633 nm missed the measured one by 4 percentage points in the median, but by 19 to 28 in copper, TiN and AuAl₂, and in an earlier test by 38 in VN."}, "notes": ["The spectrum is that of independent particles, without local fields or spin–orbit coupling. The free electrons' damping isn't calculated, but taken as 0.1 eV. The transitions between bands are smeared by 0.1 eV, and their lifetimes, which would smooth peaks and dips, are left out.", "A reflectance is a flat surface's at normal incidence, and the colour is that of its mirror reflection in daylight. They and ε are means over polarisations. The film is free-standing and has that mean ε, and the sunlight is AM1.5G. The sphere is far smaller than the wavelength, and a value for a range is a mean over photon energy.", "The lowest plasmon is taken as the first energy at which ε₁ rises through zero with an ε₂ under 2, or under 5 if that zero is sharp. The strongest peak of energy loss can lie far higher. Over 8 eV ε₁ often grazes zero, so the plasmon can be many eV wide, and another zero could have counted. Its energy hasn't been tested against measurement."], "values": {"unscreened_plasma_energy_of_free_electrons_eV": 2.81, "least_unscreened_plasma_energy_over_polarisations_eV": 1.42, "polarisation_of_plasmon_and_onset": "in the direction in which the crystal conducts best", "lowest_plasmon_eV": 10.47, "interband_onset_eV": null, "reflectance_percent": {"450 nm": 49, "550 nm": 51, "633 nm": 53, "650 nm": 54}, "permittivity_at_633_nm": {"ε1": -2.0, "ε2": 16}, "interband_ε2": {"0.5 eV": 25, "0.75 eV": 24, "1 eV": 21, "1.25 eV": 22, "1.5 eV": 21, "2 eV": 16, "3 eV": 8.0, "5 eV": 4.6}, "plasmonic_quality_−ε1/ε2_at_633_nm": 0.12, "colour_CIELAB": {"L*": 77, "a*": 0, "b*": 3, "C*": 3}, "sunlight_absorbed_by_an_opaque_piece_percent": 46, "daylight_through_a_10_nm_film_percent": 31, "width_of_hyperbolic_range_eV": 0.26, "absorption_of_a_small_sphere_in_water_um2_per_um3": {"400 to 700 nm": 24, "700 to 1350 nm": 6.1}, "mean_interband_ε2_from_800_to_2500_nm": 23}, "structure": {"cell": {"a": 12.488, "b": 4.464, "c": 8.992, "beta": 115.06}, "sites": [["Sr", "2a", 0, 0, 0], ["Sr", "4i", 0.1919, 0, 0.6458], ["In", "4i", 0.4784, 0, 0.6637], ["Al", "4i", 0.3021, 0, 0.0642]], "relaxed_in": "r²SCAN", "starting_structure": "a calculated one from the Alexandria database"}, "ground_state": {"method": "r²SCAN", "program": "dft", "energy_above_hull_meV_per_atom": 24, "magnetic_order": "none"}, "notes_on_the_results": {"notes": ["The free electrons' plasma energy is 2.81 eV (4.2 along b, 2.0 nearly perpendicular to the ab plane and 1.4 at 7° from a). The plasmon is given for light polarised in the direction in which the crystal conducts best. With the transitions between bands, the lowest plasmon lies at 10.47 eV, where that polarisation's ε₁ rises through zero and ε₂, with the free electrons' part, is 0.30.", "For light polarised in the direction in which the crystal conducts best, the ε₂ of the transitions between bands is already over 1 at 0.3 eV, the lowest energy that is looked at, so no onset is given. A clear window, in which it stays under 1 just above the plasmon, is looked for only where the plasmon lies under 5 eV.", "At 633 nm, depending on the polarisation, the reflectance runs from 50 to 57%, a contrast of 6 points by the unrounded values.", "The absorption of a small sphere of it in water has no strong, clear peak between 0.5 and 5 eV, but rises to 105 μm² per μm³ by 5 eV. The sphere's plasmon needs ε₁ near −3.5 and a small ε₂.", "From 0.41 eV to 0.67 eV the crystal is hyperbolic: ε₁ is negative for one polarisation and positive for another, and in both larger in size than ε₂. The loss matters least at 0.50 eV, where ε is −63 + 44i along b and 27 + 19i perpendicular to the bc plane. Its lower end is set by the positive ε₁, and just beyond it ε is 22 + 22i nearly perpendicular to the bc plane. Its upper end is set by the positive ε₁, and just beyond it ε is 28 + 29i perpendicular to the bc plane."]}, "run_times": {"this_property": ["r²SCAN single point with independent-particle optics (7 atoms, 288 k-points, 109 bands, k·p interpolation between the k-points): 1.9 min on 4 vCPUs (AMD EPYC)."]}}